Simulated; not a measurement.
{"material": "amorphous SiO₂/largely crystalline HfO₂ with an oxide layer of 50% Be and 50% Ra", "family": "dipole layers between amorphous silica and largely crystalline hafnia", "design": {"dopant": "Ra", "codopant": "Be", "share": 50}, "added_cations_1e14_per_cm2": {"Be": 3.63, "Ra": 3.63}, "method": "Learned potentials made this structure. NEP89 quenched the two films, and PET-MAD relaxed them, and then, with every mass set to 25 u, melted the middle of the stack at 5000 K, held it at 3200 K for 4.5 ps, cooled it to 1400 K in 9 ps and then to 100 K, and relaxed it. r²SCAN at 500 eV (PAW, Γ point, dipole correction) then relaxed it for up to 12 steps, towards 0.12 eV/Å. Atoms tagged 0 stayed where the potentials put them, and those tagged 2 moved as one body. The undoped stacks' and crystalline oxides' values were calculated beforehand in the DFT code, with the same PAW files. A threshold shift is the vacuum step of a blank, which is the same stack with a layer of HfO₂, less this stack's.", "check_against_measurements": "This method missed its check: for six elements, differences between mean shifts were 0.32 V off, where 0.25 was allowed and predicting no change gives 0.44. That supports a large change's direction, and not its size. The other quantities are unchecked. No measured shift was compared for Be. No measured shift was compared for Ra.", "limits": "There is no silicon channel, gate metal or fixed charge, and the layer was put at the interface by hand. The potentials have no explicit long-range electrostatics. PET-MAD's energies favour large dipoles more than r²SCAN's do, so it probably exaggerates differences between layers. The slab's free faces can set its gap. The melt's height is fixed by an assumed volume for each oxide, which the added thickness mostly repeats.", "note": "This is one small glass. Its step scatters from glass to glass by 0.6 to 1.2 V, depending on the layer, so only the mean of many is a prediction. A state's shares are as the DFT code divides it among the atoms, and another division would give other shares.", "zero_of_the_shifts": "The blank only adds HfO₂ to HfO₂, which should shift nothing, yet its vacuum step lies 0.26 ± 0.05 V from that of the stack with no layer, for an unknown cause. So the zero of these shifts is unsure by about that much, and those from the blank were mostly more negative than the measured ones.", "threshold_shift_of_all_cells_V": {"mean": -0.628, "standard_error": 0.077, "cells": 128, "mean_from_the_stack_with_no_layer": -0.363}, "r2SCAN": {"vacuum_step_hafnia_less_silica_eV": -2.489, "slab_gap_eV": 3.093, "highest_filled_state_shares": {"O": 0.94, "Si": 0.04, "Hf": 0.0, "Ra": 0.0, "Be": 0.02}, "lowest_empty_state_shares": {"O": 0.41, "Si": 0.0, "Hf": 0.58, "Ra": 0.01, "Be": 0.0}, "threshold_shift_V": 1.472, "largest_force_left_eV_per_angstrom": 0.111, "dopants": {"Be": {"effective_coordination_number": 3.01, "oxygen_bond_angstrom": 1.581, "share_of_its_oxygens_on_Si": 1.0, "share_of_its_oxygens_on_Hf": 0.17}, "Ra": {"effective_coordination_number": 6.88, "oxygen_bond_angstrom": 2.827, "share_of_its_oxygens_on_Si": 0.52, "share_of_its_oxygens_on_Hf": 0.59}}, "Si_O_Si_bridges": 41, "oxygens_on_one_Si": 14, "O_O_bonds": 0}, "structure_from_the_learned_potentials": {"cell_angstrom": [10.5, 10.5, 29.0], "elements": "O Si O O O Si Si Si Si O O Si O O O O Si O O O O O O Si O Si O O O O O Si O O O O Si O O Si O O Si O Si Si O O O Si Si Si Si O Si Si O Si O O O Si Si O O O O O O O O O O Hf O O O Hf Hf Hf O O O Hf O O O O Hf Hf Hf Hf O Hf Hf O O O O O Hf Hf O O O Hf Hf Hf O O O O O O O Hf O O O O O O O Hf O O Hf Hf Hf O O Hf O O O O Hf O O O O O O Hf O Ra Be Be O O O Ra Be Ra O O Be Ra O O", "tags": "1001110111111100000110001101011101111010101110000101000111010000011100012222111221212111111121221122212122212222111211122112121221112211221122121111111111111111", "positions_angstrom": [[5.249, 8.894, 9.737], [4.524, 10.298, 5.88], [1.972, 4.996, 6.426], [3.347, 0.102, 9.833], [2.359, 5.812, 10.534], [8.93, 5.296, 11.392], [3.104, 3.962, 6.996], [0.309, 9.38, 14.954], [4.786, 8.641, 11.269], [0.904, 8.033, 10.516], [8.056, 6.318, 12.321], [8.047, 0.03, 14.042], [7.838, 4.224, 10.829], [6.164, 3.327, 13.008], [4.598, 0.019, 7.518], [3.506, 0.895, 5.217], [0.924, 6.164, 6.891], [7.426, 4.479, 6.273], [9.435, 8.549, 8.59], [1.464, 6.872, 12.86], [5.916, 7.732, 11.967], [1.912, 10.171, 6.822], [0.801, 6.593, 8.46], [9.848, 1.529, 6.224], [10.329, 7.827, 14.772], [7.309, 7.282, 11.237], [3.828, 8.836, 5.656], [8.004, 0.224, 12.453], [4.62, 3.964, 6.329], [10.142, 4.667, 12.186], [4.592, 4.453, 10.932], [10.345, 7.432, 9.433], [3.237, 8.404, 8.174], [0.941, 2.866, 13.416], [3.498, 3.25, 13.029], [10.498, 4.427, 17.994], [3.73, 0.717, 11.292], [7.57, 10.186, 7.473], [4.79, 1.906, 11.21], [2.565, 8.672, 6.7], [8.264, 8.572, 11.07], [9.697, 3.078, 6.631], [4.835, 3.3, 12.102], [4.58, 10.023, 12.081], [1.964, 7.109, 11.344], [2.15, 1.126, 6.1], [9.974, 0.565, 7.537], [9.91, 5.659, 6.507], [6.497, 2.114, 6.86], [3.123, 4.442, 10.115], [7.138, 0.727, 6.29], [8.938, 10.056, 11.287], [8.919, 4.444, 6.979], [8.658, 4.427, 8.597], [4.135, 9.626, 8.803], [7.28, 4.834, 9.411], [3.366, 7.929, 11.527], [10.241, 3.894, 13.603], [6.092, 4.233, 8.475], [10.417, 10.171, 11.836], [2.488, 2.455, 6.996], [8.942, 10.105, 8.355], [6.124, 3.7, 6.932], [1.508, 7.546, 6.217], [8.492, 1.073, 5.445], [6.954, 6.412, 9.864], [8.74, 0.251, 9.834], [9.533, 6.29, 10.253], [3.309, 4.565, 8.461], [6.03, 0.002, 5.344], [0.724, 1.404, 5.367], [2.233, 3.243, 10.691], [3.568, 2.781, 21.965], [5.318, 3.897, 22.247], [0.072, 5.307, 21.765], [5.312, 5.268, 23.715], [7.173, 9.35, 14.718], [7.23, 0.272, 19.67], [7.114, 5.124, 19.627], [7.071, 1.314, 23.356], [7.069, 0.058, 21.774], [4.3, 10.177, 15.206], [1.817, 0.018, 23.728], [5.141, 2.868, 18.222], [7.066, 8.031, 21.957], [0.388, 1.552, 18.004], [3.126, 7.212, 19.023], [6.847, 4.013, 18.009], [1.788, 8.414, 17.929], [3.394, 0.47, 19.613], [10.244, 5.558, 19.641], [1.013, 5.521, 16.482], [3.557, 5.308, 21.765], [1.71, 3.025, 18.439], [8.822, 3.896, 22.249], [8.815, 5.271, 23.716], [5.286, 4.06, 20.164], [5.759, 8.41, 16.83], [8.824, 0.018, 23.726], [5.319, 0.019, 23.729], [5.316, 9.149, 22.256], [3.728, 5.429, 19.703], [3.566, 0.057, 21.772], [3.504, 9.618, 18.06], [0.071, 2.781, 21.967], [3.562, 6.559, 23.35], [1.819, 3.898, 22.253], [10.448, 0.563, 19.737], [0.07, 0.059, 21.768], [0.065, 8.033, 21.96], [5.322, 2.461, 23.776], [1.811, 7.712, 23.78], [8.507, 6.505, 19.195], [2.338, 7.003, 16.393], [5.349, 1.347, 19.554], [3.57, 1.312, 23.356], [5.568, 1.898, 16.582], [5.564, 6.452, 19.29], [8.868, 4.17, 20.173], [1.821, 2.461, 23.783], [5.317, 7.709, 23.778], [7.261, 1.341, 14.644], [0.104, 5.252, 14.645], [7.064, 6.562, 23.345], [1.536, 9.529, 19.74], [7.061, 5.307, 21.761], [5.994, 10.495, 16.008], [8.817, 9.149, 22.252], [0.071, 1.31, 23.356], [1.775, 1.644, 20.119], [0.432, 6.906, 18.16], [4.909, 8.199, 18.565], [7.073, 2.782, 21.962], [8.812, 7.711, 23.777], [5.43, 9.342, 20.079], [1.767, 4.506, 19.997], [1.815, 9.149, 22.253], [3.564, 8.032, 21.966], [1.82, 3.784, 16.46], [1.486, 9.882, 13.982], [1.815, 5.269, 23.727], [8.82, 2.462, 23.783], [8.69, 1.57, 19.621], [0.065, 6.563, 23.35], [8.804, 3.329, 14.087], [8.43, 8.037, 17.024], [7.34, 2.765, 13.747], [1.182, 0.024, 12.551], [3.278, 1.791, 18.068], [7.299, 10.432, 17.695], [0.73, 9.456, 16.546], [3.905, 7.91, 14.422], [0.363, 6.7, 13.865], [8.75, 2.506, 16.835], [2.362, 1.006, 12.131], [8.893, 9.533, 20.041], [2.138, 2.822, 12.2], [2.872, 1.771, 15.067], [3.648, 4.278, 18.137], [9.527, 10.406, 14.765]]}, "structure_after_r2SCAN": {"cell_angstrom": [10.5, 10.5, 29.0], "elements": "O Si O O O Si Si Si Si O O Si O O O O Si O O O O O O Si O Si O O O O O Si O O O O Si O O Si O O Si O Si Si O O O Si Si Si Si O Si Si O Si O O O Si Si O O O O O O O O O O Hf O O O Hf Hf Hf O O O Hf O O O O Hf Hf Hf Hf O Hf Hf O O O O O Hf Hf O O O Hf Hf Hf O O O O O O O Hf O O O O O O O Hf O O Hf Hf Hf O O Hf O O O O Hf O O O O O O Hf O Ra Be Be O O O Ra Be Ra O O Be Ra O O", "tags": "1001110111111100000110001101011101111010101110000101000111010000011100012222111221212111111121221122212122212222111211122112121221112211221122121111111111111111", "positions_angstrom": [[5.246, 8.895, 9.736], [4.524, 10.298, 5.88], [1.972, 4.996, 6.426], [3.348, 0.105, 9.83], [2.316, 5.814, 10.537], [8.907, 5.321, 11.37], [3.104, 3.962, 6.996], [0.156, 9.402, 14.9], [4.762, 8.643, 11.262], [0.892, 8.051, 10.509], [8.034, 6.334, 12.31], [7.895, 0.073, 14.01], [7.823, 4.233, 10.824], [6.11, 3.411, 12.997], [4.598, 0.019, 7.518], [3.506, 0.895, 5.217], [0.924, 6.164, 6.891], [7.426, 4.479, 6.273], [9.435, 8.549, 8.59], [1.434, 6.901, 12.862], [5.879, 7.722, 11.969], [1.912, 10.171, 6.822], [0.801, 6.593, 8.46], [9.848, 1.529, 6.224], [10.182, 7.849, 14.695], [7.269, 7.293, 11.229], [3.828, 8.836, 5.656], [7.905, 0.257, 12.418], [4.62, 3.964, 6.329], [10.117, 4.695, 12.159], [4.545, 4.46, 10.932], [10.346, 7.441, 9.424], [3.237, 8.404, 8.174], [0.863, 2.876, 13.375], [3.433, 3.29, 13.038], [10.276, 4.525, 17.976], [3.695, 0.71, 11.31], [7.57, 10.186, 7.473], [4.748, 1.909, 11.258], [2.565, 8.672, 6.7], [8.203, 8.592, 11.06], [9.697, 3.078, 6.631], [4.769, 3.32, 12.116], [4.561, 10.018, 12.079], [1.939, 7.12, 11.345], [2.15, 1.126, 6.1], [9.974, 0.565, 7.537], [9.91, 5.659, 6.507], [6.497, 2.114, 6.86], [3.084, 4.447, 10.112], [7.138, 0.727, 6.29], [8.866, 10.079, 11.278], [8.919, 4.444, 6.979], [8.658, 4.427, 8.597], [4.135, 9.626, 8.803], [7.274, 4.836, 9.404], [3.345, 7.929, 11.511], [10.182, 3.919, 13.573], [6.092, 4.233, 8.475], [10.339, 10.183, 11.834], [2.488, 2.455, 6.996], [8.942, 10.105, 8.355], [6.124, 3.7, 6.932], [1.508, 7.546, 6.217], [8.492, 1.073, 5.445], [6.935, 6.412, 9.859], [8.698, 0.263, 9.818], [9.513, 6.314, 10.239], [3.309, 4.565, 8.461], [6.03, 0.002, 5.344], [0.724, 1.404, 5.367], [2.198, 3.247, 10.688], [3.324, 2.966, 21.968], [5.074, 4.083, 22.249], [-0.173, 5.493, 21.767], [5.067, 5.454, 23.718], [7.002, 9.406, 14.685], [7.023, 0.403, 19.654], [6.878, 5.244, 19.606], [6.827, 1.5, 23.359], [6.825, 0.243, 21.777], [4.16, 10.172, 15.196], [1.573, 0.203, 23.731], [4.917, 2.968, 18.172], [6.822, 8.217, 21.96], [0.172, 1.638, 17.984], [2.944, 7.315, 18.974], [6.606, 4.118, 18.009], [1.609, 8.494, 17.866], [3.184, 0.585, 19.588], [10.005, 5.678, 19.594], [0.833, 5.606, 16.466], [3.312, 5.494, 21.767], [1.465, 3.13, 18.416], [8.578, 4.081, 22.252], [8.571, 5.456, 23.719], [5.046, 4.185, 20.174], [5.581, 8.466, 16.853], [8.58, 0.204, 23.729], [5.075, 0.204, 23.732], [5.072, 9.334, 22.259], [3.504, 5.541, 19.684], [3.321, 0.242, 21.775], [3.304, 9.726, 18.062], [-0.173, 2.966, 21.97], [3.318, 6.745, 23.353], [1.575, 4.084, 22.256], [10.248, 0.681, 19.717], [-0.174, 0.244, 21.771], [-0.18, 8.218, 21.963], [5.078, 2.646, 23.778], [1.567, 7.897, 23.782], [8.272, 6.587, 19.101], [2.147, 7.092, 16.367], [5.146, 1.488, 19.54], [3.326, 1.497, 23.359], [5.37, 1.962, 16.568], [5.34, 6.587, 19.361], [8.623, 4.318, 20.196], [1.577, 2.646, 23.786], [5.072, 7.894, 23.781], [7.139, 1.403, 14.602], [0.035, 5.281, 14.597], [6.819, 6.747, 23.348], [1.309, 9.649, 19.72], [6.817, 5.492, 21.763], [5.819, 10.544, 15.973], [8.572, 9.334, 22.255], [-0.174, 1.495, 23.359], [1.539, 1.763, 20.123], [0.243, 7.018, 18.163], [4.723, 8.32, 18.576], [6.828, 2.967, 21.965], [8.568, 7.896, 23.78], [5.172, 9.498, 20.1], [1.539, 4.614, 20.001], [1.57, 9.334, 22.256], [3.32, 8.217, 21.968], [1.632, 3.873, 16.458], [1.357, 9.907, 13.974], [1.571, 5.454, 23.729], [8.576, 2.647, 23.786], [8.48, 1.694, 19.6], [-0.18, 6.748, 23.352], [8.737, 3.372, 14.054], [8.29, 8.155, 16.931], [7.281, 2.803, 13.708], [1.118, 0.029, 12.537], [3.052, 1.903, 18.078], [7.083, 10.505, 17.714], [0.516, 9.494, 16.51], [3.884, 7.819, 14.373], [0.283, 6.734, 13.817], [8.479, 2.573, 16.813], [2.315, 0.988, 12.124], [8.657, 9.665, 20.082], [2.095, 2.837, 12.203], [2.666, 1.753, 15.089], [3.448, 4.411, 18.115], [9.366, 10.419, 14.731]]}, "run_times": ["melt and quench of 2 cells with the learned potential PET-MAD, 64 runs (160 atoms): 2,158 to 6,108 s each on 4 vCPUs (AMD EPYC, Intel Xeon).", "r²SCAN relaxation, 128 runs (160 atoms): 242 to 1,417 s each on 16 vCPUs (AMD EPYC, Intel Xeon).", "HSE06 single point, 4 runs (160 atoms): 644 to 973 s each on 16 vCPUs (AMD EPYC, Intel Xeon)."]}